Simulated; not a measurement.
{"formula": "MgSb2Te4", "space_group": "R-3m", "property": "effective masses", "method": {"name": "r²SCAN+rVV10 without spin–orbit coupling or phonons, as the bare bands' conductivity masses, averaged over each edge's carriers at 300 K", "program": "The DFT code and BoltzTraP2 26.3.1"}, "notes": ["A carrier's mass is the harmonic mean over directions.", "The distance to the next band is the least at one k-point, among the states within 0.1 eV of the edge.", "Spin–orbit coupling on its heavy atoms can change the masses markedly.", "The remaining notes are on the crystal's structure and ground state.", "The ground state's two gaps alone don't show whether spin–orbit coupling has inverted the bands.", "Without spin–orbit coupling, a narrow gap in r²SCAN+rVV10 of a compound of Sb, Te, Hg or Tl can be too wide as well as too narrow.", "With spin–orbit coupling a gap in r²SCAN+rVV10 is usually too narrow, unless the bands are inverted, so it needn't be nearer the real one than the gap without."], "caution": "Some of these results are doubtful; see the notes after them.", "structure": {"cell": {"a": 4.28, "c": 41.26}, "sites": [["Mg", "3a", 0, 0, 0], ["Sb", "6c", 0, 0, 0.4224], ["Te", "6c", 0, 0, 0.1295], ["Te", "6c", 0, 0, 0.2936]], "relaxed_in": "r²SCAN+rVV10", "starting_structure": "a calculated one from the Alexandria database"}, "values": {"electron_mass_mₑ": 0.22, "electron_masses_by_direction_mₑ": {"in the ab plane": 0.2, "along c": 0.27}, "electron_density_of_states_mass_mₑ": 0.6, "effective_density_of_conduction_states_at_300_K_per_cm3": 1.2e+19, "conduction_bottom_at": "Γ", "distance_to_the_next_conduction_band_eV": 0.3, "hole_mass_mₑ": 0.44, "hole_masses_by_direction_mₑ": {"in the ab plane": 0.46, "along c": 0.41}, "hole_density_of_states_mass_mₑ": 0.42, "effective_density_of_valence_states_at_300_K_per_cm3": 6.7e+18, "valence_top_at": "Γ", "distance_to_the_next_valence_band_eV": 0.76}, "ground_state": {"method": "r²SCAN+rVV10", "program": "dft", "energy_above_hull_meV_per_atom": 14, "magnetic_order": "none"}, "notes_on_the_results": {"on_the_method": {"known_error": "Spin–orbit coupling takes much of this crystal's gap, so these masses can be far off, which our tests don't cover."}}, "run_times": {"this_property": ["r²SCAN+rVV10 single point with band energies (7 atoms, 121 k-points, bands at 30 k-points): 10 s on 4 vCPUs (AMD EPYC).", "r²SCAN+rVV10 single point with band energies, 5 runs (7 atoms, 121 k-points): from 9 s (bands at 200 k-points) to 14 s (bands at 320 k-points) on 16 vCPUs (AMD EPYC), summing to 60 s.", "BoltzTraP2, band interpolation and Boltzmann transport (7 atoms, 5 bands, 719 irreducible k-points): 16 s on 4 vCPUs (Intel Xeon).", "Together these used 18 vCPU-minutes."]}}